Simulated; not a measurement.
{"formula": "BaPdS2", "space_group": "Cmcm", "property": "lattice thermal conductivity", "of": {"temperature_K": 600}, "method": {"name": "the phonons' Boltzmann equation with three-phonon, four-phonon and isotope scattering, and wave-like tunnelling between branches, on forces from r²SCAN+rVV10", "program": "The DFT code, phono3py 4.13 and FourPhonon 1.3, with our own scripts for the force constants", "known_error": "In our test of r²SCAN near 300 K on 7 crystals with such strongly damped phonons, it was typically a factor of 1.4 from the measured value, and mostly too low."}, "notes": ["The crystal is taken as perfectly ordered, and any mixing of its elements on one kind of site, as in a solid solution, would usually lower the conductivity, and greatly if their masses differ widely.", "The conductivity is a mean over directions, for the perfect lattice as it is at 0 K, whether or not that survives to this temperature.", "The force constants were fitted to the forces in 140 randomly displaced supercells, with Born charges found by perturbation theory with r²SCAN.", "The strongest bonds set the cubic forces' share, which says little of a loosely held atom.", "The carriers' medians are weighted by the heat that each mode carries, and that of the free path needn't be the product of the other two. These medians follow whichever modes still carry the heat, so more scattering can raise them.", "Branches are counted from the lowest at each wavevector.", "The phonons' mesh has 1,386 wavevectors, and a listed mode's share of the heat is that of all its equivalent wavevectors together. The modes nearest Γ also stand for the longer waves that the mesh misses, so their shares, and those of the lowest frequencies, depend on the mesh. The four-phonon rates are sampled at random, so the lifetime and share of a mode that is scattered mostly that way can be far off.", "Tunnelling between branches is in the conductivity, and is left out of the shares of the heat and of the medians.", "The grains' walls are taken to scatter every phonon. The values by axis within one grain have the bulk crystal's tunnelling.", "Wavevectors q are in the reciprocal axes of the conventional cell. After ≡ comes the shortest equivalent one."], "caution": "Some of these results are doubtful; see the notes after them.", "structure": {"cell": {"a": 6.782, "b": 10.663, "c": 5.6}, "sites": [["Ba", "4c", 0, 0.3496, 0.25], ["Pd", "4a", 0, 0, 0], ["S", "8g", 0.2374, 0.0965, 0.25]], "relaxed_in": "r²SCAN+rVV10", "starting_structure": "a calculated one from the Materials Project"}, "values": {"conductivity_W_per_m_K": 1.0, "conductivity_by_axis_W_per_m_K": {"a": 0.91, "b": 0.87, "c": 1.4}, "isotopically_pure_conductivity_W_per_m_K": 1.1, "conductivity_in_100_nm_grains_W_per_m_K": 0.91, "conductivity_by_axis_within_one_100_nm_grain_W_per_m_K": {"a": 0.79, "b": 0.67, "c": 1.3}, "frequency_below_which_heat_is_carried_in_100_nm_grains_cm-1": {"50%": 66, "90%": 162}, "percent_of_heat_by_the_lowest_three_branches_in_100_nm_grains": 45, "lattice_thermal_diffusivity_mm2_per_s": 0.65, "isochoric_heat_capacity_MJ_per_m3_K": 1.61, "heat_carriers": {"median_free_path_nm": 3.5, "median_speed_km_per_s": 2.0, "median_lifetime_ps": 2.0, "percent_of_heat_capacity_that_carries_half_the_heat": 3.5}, "frequency_below_which_heat_is_carried_cm-1": {"50%": 55, "90%": 153}, "percent_of_heat_by_frequency_cm-1": {"0 to 25": 24, "25 to 50": 23, "50 to 75": 16, "75 to 100": 14, "100 to 125": 8, "125 to 150": 4, "150 to 175": 3, "175 to 200": 1, "200 to 225": 1, "over 225": 5}, "percent_of_heat_by_branch": {"1": 12, "2": 20, "3": 21, "4": 4, "5": 4, "6": 4, "7 to 24": 36}, "modes_that_carry_the_most_heat": [{"branch": 3, "at": "q = (0, 1/7, 0)", "equivalent_wavevectors": 2, "frequency_cm-1": 19, "speed_km_per_s": 4.2, "lifetime_ps": 56, "percent_of_heat": 5.0}, {"branch": 3, "at": "q = (1/9, 0, 0)", "equivalent_wavevectors": 2, "frequency_cm-1": 23, "speed_km_per_s": 4.1, "lifetime_ps": 25, "percent_of_heat": 2.8}, {"branch": 2, "at": "q = (1/9, 1/7, 0)", "equivalent_wavevectors": 4, "frequency_cm-1": 16, "speed_km_per_s": 2.2, "lifetime_ps": 40, "percent_of_heat": 2.1}, {"branch": 1, "at": "q = (0, 1/7, 0)", "equivalent_wavevectors": 2, "frequency_cm-1": 8, "speed_km_per_s": 1.7, "lifetime_ps": 100, "percent_of_heat": 1.5}, {"branch": 3, "at": "q = (0, 1/7, 1/11)", "equivalent_wavevectors": 4, "frequency_cm-1": 26, "speed_km_per_s": 3.6, "lifetime_ps": 10, "percent_of_heat": 1.4}, {"branch": 2, "at": "q = (0, 0, 1/11)", "equivalent_wavevectors": 2, "frequency_cm-1": 10, "speed_km_per_s": 1.8, "lifetime_ps": 66, "percent_of_heat": 1.4}, {"branch": 2, "at": "q = (1/9, 0, 0)", "equivalent_wavevectors": 2, "frequency_cm-1": 13, "speed_km_per_s": 2.5, "lifetime_ps": 29, "percent_of_heat": 1.2}, {"branch": 3, "at": "q = (1/9, 1/7, 0)", "equivalent_wavevectors": 4, "frequency_cm-1": 30, "speed_km_per_s": 4.0, "lifetime_ps": 6.3, "percent_of_heat": 1.1}], "heat_capacity_weighted_anharmonic_linewidth_percent_of_frequency": 5.6, "that_linewidth_without_four_phonon_scattering_percent": 3.7, "cubic_forces_at_classical_thermal_displacements_percent_of_harmonic": 29, "four_phonon_percent_of_heat_carrying_phonons_scattering": 27, "tunnelling_percent_of_conductivity": 14}, "ground_state": {"method": "r²SCAN+rVV10", "program": "dft", "energy_above_hull_meV_per_atom": 15, "magnetic_order": "none"}, "notes_on_the_results": {"notes": ["The conductivity would be 45% higher without four-phonon scattering, and 3% lower in the relaxation-time approximation.", "Our own correction for the longest sound waves, which phono3py's mesh samples poorly, gives 8% of the conductivity.", "Tunnelling isn't calculated again for the mean values without four-phonon scattering, with one isotope of each element and in grains, but is held at 0.14 W/(m K).", "By the fitted force constants, the lowest optical mode at Γ is 57 cm⁻¹, moving the atoms mostly along a, with 89% of its kinetic energy on Ba and 11% on S; and the lowest mode of the waves that double the cell, at the zone-boundary point q = (1, 0, 0) ≡ (0, 1, 0), is 34 cm⁻¹, moving the atoms mostly along c, with 44% of its kinetic energy on Ba, 39% on Pd and 17% on S. Under 40 cm⁻¹ the fit can be off by tens of cm⁻¹, and can hide a weak instability.", "At 600 K its phonons are strongly damped. Heat then also shifts their frequencies, which is left out, and can change the value by a third or more.", "A separate calculation of its harmonic spectrum, by frozen waves, found no imaginary mode at its own wavevectors.", "The remaining notes are on the crystal's structure and ground state.", "In r²SCAN+rVV10, a gap as narrow as this crystal's is often half the real one, or less."]}, "run_times": {"this_property": ["Drawing of randomly displaced supercells: 2 s on 4 vCPUs (AMD EPYC).", "r²SCAN+rVV10 single point, 144 runs: from 9 s (24 atoms, 24 k-points) to 70 s (40 atoms, 72 k-points) on 16 vCPUs, summing to 48 min.", "r²SCAN DFPT permittivity and Born charges with their ground state (8 atoms, 192 k-points, further k-points of its own for the field's response): 39 s on 16 vCPUs (AMD EPYC).", "phono3py and FourPhonon, phonon Boltzmann transport with three-phonon scattering and randomly sampled four-phonon processes, after a fit of force constants to given forces (8 atoms, 1,386 three-phonon q-points): 3.6 min on 16 vCPUs (Intel Xeon).", "Together these used 14 vCPU-hours."]}}